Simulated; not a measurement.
{"formula": "Li2CdSn", "space_group": "Fm-3m", "property": "electron–phonon coupling and superconductivity", "method": {"name": "Harmonic phonons and their coupling to the electrons by linear response in PBEsol, with spin–orbit coupling, and then the isotropic Eliashberg equations, with an assumed μ* of 0.13, the conventional value (arXiv:cond-mat/9604124), which we take at the phonons' root mean square energy", "program": "dft", "known_error": "In our tests on 11 heavy superconductors it gave 0.4 to 3.4 times the measured transition temperatures, and typically 0.8 times."}, "notes": ["The mesh of phonons stands for a supercell 14 Å wide. The electrons' smearing of 0.4 eV, with which the phonons were calculated, can hide a weak charge-density wave. For the sums over the Fermi surface, the phonons and their coupling were interpolated onto a much denser mesh.", "Our own script gets the gap at 0 K, which is Δ and not 2Δ, from the isotropic transition by Mitrović's fit, the coherence length from that gap, and the penetration depth from λ and the plasma energy, as means over directions for a crystal without defects.", "It's in PBEsol since we don't run r²SCAN's linear response with spin–orbit coupling.", "The remaining notes are on the crystal's structure and ground state.", "A real form can lie above another if it is made at high pressure or temperature. DFT can also misrank two forms, as r²SCAN puts rutile above anatase, and hcp Co above bcc."], "caution": "Some of these results are doubtful; see the notes after them.", "structure": {"cell": {"a": 6.677}, "sites": [["Li", "8c", 0.25, 0.25, 0.25], ["Cd", "4a", 0, 0, 0], ["Sn", "4b", 0.5, 0.5, 0.5]], "relaxed_in": "r²SCAN", "starting_structure": "a calculated one from the Materials Project"}, "values": {"electron_phonon_coupling_lambda": 0.68, "lambda_by_the_element_that_moves": {"Li": 0.11, "Cd": 0.32, "Sn": 0.26}, "three_lowest_branches_share_of_lambda_percent": 64, "most_strongly_coupled_share_of_the_zone_that_gives_half_of_lambda_percent": 40, "superconducting_temperature_K": 1.9, "superconducting_temperature_at_other_mu_star_K": {"0.10": 2.6, "0.16": 1.3}, "superconducting_temperature_anisotropic_K": 2.0, "superconducting_temperature_by_mcmillans_formula_K": 2.2, "superconducting_temperature_by_allen_and_dynes_formula_K": 2.3, "superconducting_gap_meV": 0.29, "gap_spread_percent": 49, "london_penetration_depth_nm": 40, "coherence_length_nm": 430, "sommerfeld_coefficient_with_phonon_enhancement_mJ_per_K2_per_mol_of_formula_units": 4.4, "states_of_both_spins_at_fermi_level_per_eV_per_atom": 0.28, "plasma_energy_eV": 6.5, "root_mean_square_fermi_speed_1e6_m_per_s": 1.01, "coupling_weighted_logarithmic_mean_phonon_energy_meV": 7.6, "coupling_weighted_root_mean_square_phonon_energy_meV": 16, "lambda_times_mean_square_phonon_energy_meV2": 170, "phonon_energy_below_which_half_of_lambda_lies_meV": 6.7, "highest_phonon_energy_meV": 42}, "ground_state": {"method": "r²SCAN", "program": "dft", "energy_above_hull_meV_per_atom": 39, "magnetic_order": "none"}, "notes_on_the_results": {"notes": ["The values aren't for the structure given, but for the one to which it relaxes again in PBEsol without spin–orbit coupling, where its volume is 2.9% smaller.", "The anisotropic transition temperature is from equations that let the gap vary over the Fermi surface, and follow the density of states away from the Fermi level. At a quarter of that temperature, the middle 90% of the states at the Fermi level have gaps of 0.22 to 0.37 meV, a spread of 49% of their mean.", "With an eighth of the points on the mesh for the Fermi surface, λ comes out within 1%, and the transition within 0.1 K. The full mesh's density of states is within 3% of the converged one. The phonons' own mesh wasn't refined. The phonons were calculated directly at none of the wavevectors that would double the primitive cell, so an instability there could be missed.", "The remaining notes are on the crystal's structure and ground state.", "The crystal lies 39 meV per atom above another structure of this formula, one built by analogy with a form of Li₂ZnSn, in space group F-43m."]}, "run_times": {"this_property": ["PBEsol single point (4 atoms, 5×5×5 k-mesh): 4 s on 4 vCPUs (Intel Xeon).", "PBEsol relaxation, 2 runs (4 atoms): 7 s (8×8×8 k-mesh, 5 steps) and 12 s (14×14×14 k-mesh, 4 steps) on 4 vCPUs (Intel Xeon).", "PBEsol+SOC DFPT electron–phonon coupling with its ground state, Boltzmann resistivity and Eliashberg equations (4 atoms, 9×9×9 k-mesh, 3×3×3 q-mesh, 26×26×26 fine k- and q-mesh): 12 min on 60 vCPUs (Intel Xeon).", "Together these used 12 vCPU-hours."]}}